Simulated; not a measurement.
{"formula": "SrPd4In2Ga", "space_group": "R-3m", "property": "electric field gradients and quadrupole couplings", "method": {"name": "r²SCAN", "program": "our DFT code", "known_error": "In our tests on 74 crystals, 83 quadrupole couplings of various elements lay typically 10% from the measured ones, and within 25% four times in five, though small ones can be far off."}, "notes": ["The gradients are for atoms at rest. Vzz is the tensor's principal value of largest size. A coupling is the size of eQVzz/h, for the isotope's tabulated quadrupole moment Q (Stone, IAEA, INDC(NDS)-0833, 2021). A site's number counts its element's sites in the structure's order.", "Spin–orbit coupling is left out, which can move the gradients at and beside In. In our tests it moved some heavy elements' by next to nothing, and Bi's in Bi₂Se₃ by over half."], "caution": "Some of these results are doubtful; see the notes after them.", "values": {"sites": {"Sr": {"Vzz_1e21_V_per_m2": -3.03, "asymmetry": 0.0, "isotope": "87Sr", "quadrupole_coupling_size_MHz": 22.3, "highest_NQR_line_MHz": 3.72}, "Pd1": {"Vzz_1e21_V_per_m2": 1.52, "asymmetry": 0.0, "isotope": "105Pd", "quadrupole_coupling_size_MHz": 24.3, "highest_NQR_line_MHz": 7.29}, "Pd2": {"Vzz_1e21_V_per_m2": 4.22, "asymmetry": 0.0, "isotope": "105Pd", "quadrupole_coupling_size_MHz": 67.4, "highest_NQR_line_MHz": 20.2}, "In": {"Vzz_1e21_V_per_m2": 10.9, "asymmetry": 0.0, "isotope": "115In", "quadrupole_coupling_size_MHz": 203, "highest_NQR_line_MHz": 33.8}, "Ga": {"Vzz_1e21_V_per_m2": -2.42, "asymmetry": 0.0, "Vzz_axis": "along c (towards a neighbouring Pd)", "isotope": "69Ga", "quadrupole_coupling_size_MHz": 9.99, "highest_NQR_line_MHz": 5.0}}}, "structure": {"cell": {"a": 4.513, "c": 27.192}, "sites": [["Sr", "3a", 0, 0, 0], ["Pd", "6c", 0, 0, 0.1372], ["Pd", "6c", 0, 0, 0.4095], ["In", "6c", 0, 0, 0.241], ["Ga", "3b", 0, 0, 0.5]], "relaxed_in": "r²SCAN", "starting_structure": "a calculated one from the Alexandria database"}, "ground_state": {"method": "r²SCAN", "program": "our DFT code", "energy_above_hull_meV_per_atom": 93, "magnetic_order": "none"}, "notes_on_the_results": {"notes": ["By Löwdin's projections, Ga's p orbital along the axis of Vzz holds 0.68 electrons, and the two across it 0.74 each on average. These counts move charge from anions to cations, so they compare only between sites with like neighbours, and to about 0.03 electron. In our tests an imbalance of under 0.2 electron followed the gradient poorly.", "The gradient at Pd1 and Pd2 is what is left of large parts that cancel. In our repeats of gradients over 0.3 × 10²¹ V/m² that passed our other checks, our DFT code's and VASP's sizes differed by over a quarter at 3 of 36 sites of Pd and 12 of 55 of Pt.", "At Sr, Pd1, Pd2 and In, a coarser mesh of k-points may change the gradient by up to a quarter, or by 0.04 × 10²¹ V/m² where it is small."]}, "run_times": {"this_property": ["Our DFT code, r²SCAN single point with electric field gradients, 2 runs (8 atoms): 11 s (1,372 k-points) and 18 s (2,700 k-points) on 16 vCPUs (AMD EPYC).", "Our DFT code, r²SCAN single point (8 atoms, 722 k-points): 40 s on 4 vCPUs (AMD EPYC).", "Together these used 10 vCPU-minutes."]}}